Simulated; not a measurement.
{"material": "amorphous Fe₇₅B₂₀W₅", "nominal_atomic_percent": {"B": 20.0, "Fe": 75.0, "W": 5.0}, "how_its_cells_were_made": "The learned potential PET-OMat-S 1.0 cooled 4 melts of about 100 atoms (starting temperature 2500 to 2600 K) at 68 to 72 K/ps, with its pressure corrected to DFT's, to 45% of their starting temperature, and then to 300 K in a few ps. VASP, in r²SCAN at one k-point, with collinear spin from a ferromagnetic start, then relaxed each glass's atoms and volume at 0 K. So fast a quench leaves more disorder than a real glass has, and the composition may really crystallise or unmix.", "cell": "Number 3 of 4. One cell's values scatter about the glass's.", "atoms_in_the_cell": {"B": 20, "Fe": 75, "W": 5}, "structure": {"method": "A learned potential's quench, relaxed in r²SCAN by VASP.", "cubic_cell_side_angstrom": 10.249, "positions_angstrom": {"B": [[9.02, 2.47, 2.81], [6.45, 3.7, 8.44], [0.96, 4.51, 5.11], [7.91, 5.47, 4.18], [2.99, 0.73, 1.07], [3.22, 7.95, 3.75], [6.04, 8.72, 5.25], [1.67, 1.94, 3.7], [4.22, 5.13, 5.11], [8.67, 9.6, 3.48], [0.98, 9.04, 7.25], [0.3, 6.07, 9.1], [3.83, 7.81, 9.82], [3.24, 3.86, 0.51], [7.46, 1.15, 7.06], [7.05, 7.75, 9.04], [1.39, 3.55, 0.83], [1.95, 3.08, 7.9], [2.39, 10.06, 6.8], [6.73, 9.55, 1.61]], "Fe": [[6.59, 2.22, 2.17], [0.6, 3.72, 3.05], [1.5, 7.48, 2.55], [2.87, 3.81, 4.12], [6.33, 5.79, 8.84], [9.98, 1.04, 3.91], [2.86, 2.51, 2.09], [7.9, 7.6, 4.41], [6.54, 6.01, 2.45], [6.05, 6.3, 4.84], [7.91, 5.51, 6.33], [2.26, 5.25, 1.79], [8.72, 2.74, 0.73], [6.62, 10.11, 3.59], [8.49, 4.41, 8.75], [2.06, 6.17, 4.55], [5.81, 1.0, 5.74], [5.53, 8.08, 3.11], [4.64, 2.12, 0.46], [0.29, 8.44, 9.05], [8.04, 8.08, 2.14], [9.9, 4.85, 0.55], [7.79, 6.3, 0.43], [2.33, 2.1, 9.85], [9.13, 3.8, 4.77], [9.6, 8.03, 6.51], [4.08, 6.05, 3.25], [8.81, 6.85, 8.45], [7.16, 3.21, 6.57], [7.0, 7.67, 6.86], [2.68, 4.73, 6.59], [10.22, 8.52, 4.14], [4.42, 5.82, 0.42], [1.33, 6.74, 7.34], [6.14, 3.96, 4.36], [0.14, 4.54, 7.2], [9.91, 6.14, 5.16], [4.42, 3.03, 5.92], [3.61, 8.01, 1.61], [4.3, 9.62, 4.35], [1.21, 0.74, 8.23], [3.56, 6.19, 8.35], [6.57, 4.0, 0.29], [0.17, 2.8, 9.19], [9.34, 2.01, 6.57], [4.82, 4.04, 2.14], [8.19, 9.01, 10.16], [2.9, 1.03, 5.19], [9.52, 6.07, 2.78], [7.68, 1.93, 4.35], [1.82, 4.66, 9.29], [10.05, 7.29, 0.78], [1.98, 8.54, 5.41], [6.67, 0.75, 0.11], [1.81, 9.46, 0.38], [0.52, 0.18, 5.85], [5.14, 7.82, 8.29], [8.02, 4.2, 2.49], [1.28, 2.65, 5.78], [4.81, 0.1, 1.91], [8.35, 0.63, 1.93], [3.34, 1.59, 7.51], [5.4, 5.1, 6.83], [9.83, 0.58, 10.08], [0.61, 1.68, 1.63], [7.92, 2.07, 8.82], [5.79, 8.23, 0.39], [6.64, 9.74, 8.15], [9.09, 10.13, 7.96], [4.41, 9.71, 6.84], [2.71, 8.54, 8.19], [5.62, 1.71, 8.19], [10.14, 9.41, 1.87], [4.67, 1.81, 3.64], [1.98, 6.91, 10.15]], "W": [[4.2, 3.79, 8.71], [8.13, 9.85, 5.64], [4.14, 10.13, 9.53], [4.13, 7.33, 5.85], [2.18, 10.1, 3.01]]}}, "density": {"method": "The volume that VASP's r²SCAN gave after the learned potential's quench.", "known_error": "Against 31 measured amorphous metals it was 3% high on average, and its root-mean-square error in a change was 9%.", "g_per_cm3": 8.21}}